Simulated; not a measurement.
{"formula": "Cu2P8Se3Br2", "space_group": "Pbcm", "property": "one free layer's structure and bands, and the energy to peel it off the crystal", "method": {"name": "r²SCAN+rVV10, with HSE06 for the gap that is marked so", "program": "dft", "known_error": "In our tests its exfoliation energies lay within the wide scatter of measurements for three crystals and 35% under the one measurement for a fourth, the gaps of 11 monolayers were on average a fifth narrower than tunnelling spectra give on a substrate (which itself narrows them), and the ionisation energies of three dichalcogenides were within 0.15 eV of the usual values on a substrate, so that with the narrow gaps their affinities came out 0.4 to 0.6 eV too large, while wide-gap BN's ionisation energy was 1.5 eV too small. Those tests were all without HSE06."}, "notes": ["X lies along the layer's a, and Y along its b.", "The layer's values leave out spin–orbit coupling.", "The shortest contact between the crystal's layers is Se–Br.", "The layer was relaxed with about 14 Å of vacuum between its images, keeping its symmetry, and wasn't tested for distortions or unstable vibrations. Its cell is converged to about 0.3% by its stress, with any steps made between relaxations in fixed cells.", "The space group and the ground state are the bulk crystal's, as are the sizes of the errors in the later notes, though their warnings about the method hold for the layer too.", "The remaining notes are on the crystal's structure and ground state.", "r²SCAN+rVV10 puts Cu's and Ag's filled d levels too high, so such a compound's gap is typically 0.6 to 1.1 eV too narrow, and can close."], "caution": "Some of these results are doubtful; see the notes after them.", "structure": {"free_layer": {"layer_group_in_its_standard_setting": "pbma", "cell": {"a": 12.093, "b": 13.695, "gamma": 90.0}, "columns": ["element", "x", "y", "height_Å"], "atoms": [["Cu", 0.0737, 0.25, -1.793], ["Cu", 0.4263, 0.75, -1.793], ["Cu", 0.6265, 0.75, -0.091], ["Cu", 0.8735, 0.25, -0.091], ["Cu", 0.1265, 0.75, 0.091], ["Cu", 0.3735, 0.25, 0.091], ["Cu", 0.5737, 0.25, 1.793], ["Cu", 0.9263, 0.75, 1.793], ["P", 0.2469, 0.0803, -4.071], ["P", 0.2469, 0.4197, -4.071], ["P", 0.2531, 0.5803, -4.071], ["P", 0.2531, 0.9197, -4.071], ["P", 0.1652, 0.1134, -2.112], ["P", 0.1652, 0.3866, -2.112], ["P", 0.3348, 0.6134, -2.112], ["P", 0.3348, 0.8866, -2.112], ["P", 0.0667, 0.52, -1.618], ["P", 0.0667, 0.98, -1.618], ["P", 0.4333, 0.02, -1.618], ["P", 0.4333, 0.48, -1.618], ["P", 0.1941, 0.6099, -0.629], ["P", 0.1941, 0.8901, -0.629], ["P", 0.3059, 0.1099, -0.629], ["P", 0.3059, 0.3901, -0.629], ["P", 0.6941, 0.6099, 0.629], ["P", 0.6941, 0.8901, 0.629], ["P", 0.8059, 0.1099, 0.629], ["P", 0.8059, 0.3901, 0.629], ["P", 0.5667, 0.52, 1.618], ["P", 0.5667, 0.98, 1.618], ["P", 0.9334, 0.02, 1.618], ["P", 0.9334, 0.48, 1.618], ["P", 0.6652, 0.1134, 2.112], ["P", 0.6652, 0.3866, 2.112], ["P", 0.8348, 0.6134, 2.112], ["P", 0.8348, 0.8866, 2.112], ["P", 0.7469, 0.0803, 4.071], ["P", 0.7469, 0.4197, 4.071], ["P", 0.7531, 0.5803, 4.071], ["P", 0.7531, 0.9197, 4.071], ["Se", 0.0727, 0.6045, -3.57], ["Se", 0.0727, 0.8955, -3.57], ["Se", 0.4273, 0.1045, -3.57], ["Se", 0.4273, 0.3955, -3.57], ["Se", 0.75, 0.0, -0.916], ["Se", 0.75, 0.5, -0.916], ["Se", 0.25, 0.0, 0.916], ["Se", 0.25, 0.5, 0.916], ["Se", 0.5727, 0.6045, 3.57], ["Se", 0.5727, 0.8955, 3.57], ["Se", 0.9273, 0.1045, 3.57], ["Se", 0.9273, 0.3955, 3.57], ["Br", 0.6168, 0.75, -2.52], ["Br", 0.8831, 0.25, -2.52], ["Br", 0.5694, 0.25, -0.734], ["Br", 0.9306, 0.75, -0.734], ["Br", 0.0694, 0.25, 0.734], ["Br", 0.4306, 0.75, 0.734], ["Br", 0.1168, 0.75, 2.52], ["Br", 0.3832, 0.25, 2.52]], "relaxed_in": "r²SCAN+rVV10"}, "bulk_crystal": {"cell": {"a": 8.744, "b": 11.975, "c": 13.778}, "sites": [["Cu", "4d", 0.0107, 0.1271, 0.25], ["Cu", "4d", 0.2049, 0.4247, 0.25], ["P", "8e", 0.0858, 0.1944, 0.1088], ["P", "8e", 0.1999, 0.0639, 0.0226], ["P", "8e", 0.2526, 0.1615, 0.6118], ["P", "8e", 0.477, 0.2423, 0.58], ["Se", "4c", 0.9074, 0.25, 0], ["Se", "8e", 0.4199, 0.0765, 0.1112], ["Br", "4d", 0.0838, 0.9267, 0.25], ["Br", "4d", 0.2684, 0.6227, 0.25]], "relaxed_in": "r²SCAN+rVV10", "starting_structure": "a measured one from the Crystallography Open Database"}}, "values": {"exfoliation_energy_meV_per_Å2": 18.1, "exfoliation_energy_meV_per_atom": 50, "layer_band_gap_eV": 1.63, "layer_gap_is_direct": null, "layer_least_direct_gap_eV": 1.63, "layer_least_direct_gap_at": "a point 0.3 of the way from Γ to X", "layer_band_gap_hse06_eV": 2.42, "layer_ionisation_energy_eV": 5.44, "layer_electron_affinity_eV": 3.81, "layer_magnetic_order": "none", "layer_thickness_between_outermost_nuclei_Å": 8.14, "layer_strain_when_freed_percent": {"least": -0.6, "greatest": 1.0}, "layer_spacing_in_the_crystal_Å": 8.74, "shortest_contact_between_layers_Å": 3.38}, "ground_state": {"method": "r²SCAN+rVV10", "program": "dft", "energy_above_hull_meV_per_atom": 0, "magnetic_order": "none"}, "notes_on_the_results": {"notes": ["The layer's gap comes out indirect, with its valence top at Γ and its conduction bottom at a point 0.4 of the way from Γ to X, but by under 0.1 eV, too little for the method to settle.", "In HSE06, by the DFT code, at the same positions and without spin–orbit coupling, the layer's gap is 2.42 eV, direct or nearly so. The crystal's gap in HSE06 is 2.20 eV."]}, "run_times": {"this_property": ["r²SCAN+rVV10 single point, 10 runs (60 atoms): from 24 s (4 k-points, cell with vacuum) to 90 s (16 k-points) on 16 vCPUs, summing to 6.5 min.", "r²SCAN+rVV10 relaxation in a fixed cell, 4 runs (60 atoms, 4 k-points, cell with vacuum): from 33 s to 73 s (both of those: 5 steps) on 16 vCPUs, summing to 3.7 min.", "r²SCAN+rVV10 single point with band energies, 2 runs (60 atoms, 4 k-points, cell with vacuum): 1.9 min (bands at 23 k-points) and 2.4 min (bands at 32 k-points) on 16 vCPUs (Intel Xeon).", "HSE06 single point with band energies (60 atoms, 2 k-points, bands at 3 k-points, cell with vacuum): 2.2 min on 32 vCPUs (Intel Xeon).", "HSE06 single point (60 atoms, 4 k-points): 45 s on 32 vCPUs (Intel Xeon).", "Together these used 5.4 vCPU-hours."]}}